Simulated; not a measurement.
{"formula": "KIF6", "space_group": "R-3", "property": "orbital make-up of the electronic states", "method": {"name": "r²SCAN, with Löwdin's projections of the states", "program": "our DFT code", "known_error": "In our tests on 61 crystals, our DFT code and VASP agreed within 0.05 eV on a centre and 1 point on a share nine times in ten, but another choice of orbitals often changes a share by 10 to 60% of itself, and typically moves a centre by 0.1 eV, or by 0.3 for an early metal's d and 0.7 for a metal's p."}, "notes": ["Our DFT code projects the states on free atoms' orbitals, made orthogonal by Löwdin's method, and our own script averages over energy, so counts and shares are approximate.", "A shell's centre is the mean energy of the middle 80% of its filled states, over all its element's atoms, and its marks are the means around their 10% and 90% points. Its count includes its share of the bonds, so a formally empty shell has one too.", "What a shell has below the lowest energy that is counted, as in the 2s bands of N, O and F, is left out, so its count can be short.", "Energies are from the valence-band top, and states are counted down to −12 eV, or −17 for K 3p. A shell may have gaps between its marks, so its centre is a mean and needn't be a level. Weight in a distant band can pull a mark far out, and the centre too.", "The shares of the highest filled and the lowest empty state are means over any states that are degenerate with them. Those within 0.3 eV can differ, since a flatter band nearby can outweigh that state.", "The rest of the states lies in shells that aren't named, such as most elements' outer s, or in no orbital, as between the atoms. Most metals' empty p shells aren't projected on, so their neighbours' counts and shares take in part of that weight.", "These states are calculated without spin–orbit coupling, which would split I 5p.", "The remaining notes are on the crystal's structure and ground state.", "The gap of a halide in r²SCAN is typically 25 to 35% too narrow, by our tests.", "With spin–orbit coupling a gap in r²SCAN is usually too narrow, so it needn't be nearer the real one than the gap without."], "values": {"filled_shells": {"K 3p": {"electrons_per_atom": 6.0, "centre_eV": -10.95, "lower_mark_eV": -11.0, "upper_mark_eV": -10.9}, "I 5p": {"electrons_per_atom": 1.7, "centre_eV": -6.75, "lower_mark_eV": -6.9, "upper_mark_eV": -6.6}, "F 2p": {"electrons_per_atom": 5.5, "centre_eV": -3.46, "lower_mark_eV": -5.8, "upper_mark_eV": -2.2}}, "shares_within_0.3_eV_of_the_valence_band_top_percent": {"F 2p": 75, "the rest": 25}, "shares_within_0.3_eV_of_the_conduction_band_bottom_percent": {"I 5p": 60, "F 2p": 33, "the rest": 8}, "shares_of_the_highest_filled_state_percent": {"F 2p": 75, "the rest": 25}, "shares_of_the_lowest_empty_state_percent": {"I 5p": 59, "F 2p": 32, "the rest": 9}}, "structure": {"cell": {"a": 7.551, "c": 7.584}, "sites": [["K", "3a", 0, 0, 0], ["I", "3b", 0, 0, 0.5], ["F", "18f", 0.0602, 0.2336, 0.6602]], "relaxed_in": "r²SCAN", "starting_structure": "a calculated one from the Open Quantum Materials Database"}, "ground_state": {"method": "r²SCAN", "program": "our DFT code", "energy_above_hull_meV_per_atom": 29, "magnetic_order": "none"}, "notes_on_the_results": {"notes": ["The highest energy at which K 3p holds most of the states is −10.86 eV, and the next band begins 3.90 eV above that.", "The remaining notes are on the crystal's structure and ground state.", "Another structure of this formula, one built by analogy with a form of KAuF₆, in space group P1, lies 25 meV per atom below the crystal."]}, "run_times": {"this_property": ["Our DFT code, r²SCAN single point with density of states (8 atoms, 5×5×5 k-mesh, 11×11×11 k-mesh for the density of states): 10 s on 16 vCPUs (Intel Xeon)."]}}